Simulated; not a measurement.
{"material": "amorphous SiO₂/largely crystalline HfO₂ with an oxide layer of 50% Gd and 50% Zr", "family": "dipole layers between amorphous silica and largely crystalline hafnia", "design": {"dopant": "Gd", "codopant": "Zr", "share": 50}, "added_cations_1e14_per_cm2": {"Gd": 3.63, "Zr": 3.63}, "method": "Learned potentials made this structure. NEP89 quenched the two films, and PET-MAD relaxed them, and then, with every mass set to 25 u, melted the middle of the stack at 5000 K, held it at 3200 K for 4.5 ps, cooled it to 1400 K in 9 ps and then to 100 K, and relaxed it. r²SCAN in VASP at 420 eV (PAW, Γ point, dipole correction) then relaxed it for up to 12 steps, towards 0.12 eV/Å. Atoms tagged 0 stayed where the potentials put them, and those tagged 2 moved as one body. A threshold shift is the vacuum step of a blank, which is the same stack with a layer of HfO₂, less this stack's. The learned potential is poor for open 4f shells, so it melted Y in place of Gd, and only the DFT relaxation tells the two apart. There Gd is trivalent, with its 4f electrons held in the core, so their levels are left out of the gap. Our DFT code has no PAW file of Eu, Gd or Yb with 4f in the core, so VASP calculated these cells. The undoped ones are our DFT code's.", "check_against_measurements": "This method missed its check: for six elements, differences between mean shifts were 0.32 V off, where 0.25 was allowed and predicting no change gives 0.44. That supports a large change's direction, and not its size. The other quantities are unchecked. Measured with Gd alone, in other stacks: about −0.35 V from a cap of unknown dose, though +0.11 V without the gate's silicon overlayer (Caraveo-Frescas et al., Applied Physics Letters, 2012). No measured shift was compared for Zr.", "limits": "There is no silicon channel, gate metal or fixed charge, and the layer was put at the interface by hand. The potentials have no explicit long-range electrostatics. PET-MAD's energies favour large dipoles more than r²SCAN's do, so it probably exaggerates differences between layers. The slab's free faces can set its gap. The melt's height is fixed by an assumed volume for each oxide, which the added thickness mostly repeats.", "note": "This is one small glass. Its step scatters from glass to glass by 0.6 to 1.2 V, depending on the layer, so only the mean of many is a prediction. A state's shares are of its weight inside VASP's PAW spheres, and another division would give other shares.", "zero_of_the_shifts": "The blank only adds HfO₂ to HfO₂, which should shift nothing, yet its vacuum step lies 0.26 ± 0.05 V from that of the stack with no layer, for an unknown cause. So the zero of these shifts is unsure by about that much, and those from the blank were mostly more negative than the measured ones. This layer's mean shift is negative from the blank and positive from the stack with no layer, so the calculation doesn't show which way it moves a threshold.", "threshold_shift_of_all_cells_V": {"mean": -0.202, "standard_error": 0.063, "cells": 128, "mean_from_the_stack_with_no_layer": 0.063}, "r2SCAN": {"vacuum_step_hafnia_less_silica_eV": -1.217, "slab_gap_eV": 4.258, "highest_filled_state_shares": {"O": 0.94, "Si": 0.0, "Hf": 0.06, "Gd": 0.0, "Zr": 0.0}, "lowest_empty_state_shares": {"O": 0.13, "Si": 0.0, "Hf": 0.71, "Gd": 0.06, "Zr": 0.1}, "threshold_shift_V": -0.367, "largest_force_left_eV_per_angstrom": 0.479, "dopants": {"Gd": {"effective_coordination_number": 5.51, "oxygen_bond_angstrom": 2.296, "share_of_its_oxygens_on_Si": 0.44, "share_of_its_oxygens_on_Hf": 0.56}, "Zr": {"effective_coordination_number": 4.46, "oxygen_bond_angstrom": 2.027, "share_of_its_oxygens_on_Si": 0.59, "share_of_its_oxygens_on_Hf": 0.29}}, "Si_O_Si_bridges": 41, "oxygens_on_one_Si": 14, "O_O_bonds": 0}, "structure_from_the_learned_potentials": {"cell_angstrom": [10.5, 10.5, 29.0], "elements": "O O Si O O O O Si O O O Si O O O Si O Si Si O O O O O O O Si O Si Si O O O Si O O Si O Si O Si O O O O Si O O Si O Si O O O O Si O O Si O O Si Si O O Si Si O Si Si O O O Hf O Hf O Hf Hf Hf Hf Hf O O O O O Hf O O O O O O O Hf O Hf O Hf O Hf O O Hf O Hf O Hf O O O Hf O O O O Hf O O O O O Hf O Hf Hf O O O Hf O Hf O O O O Hf O Hf O O O O O Gd Gd Zr O O O O O Zr O O Zr O Gd O O Zr O O Gd O", "tags": "0111011001111001111101001101100101010000011001100000110001111011000011011112221212222212111212112221222111221211112221221212112112111111222221211111111111111111111111", "positions_angstrom": [[8.967, 6.445, 8.109], [9.327, 1.778, 14.687], [1.342, 3.469, 11.838], [5.788, 0.388, 11.17], [9.405, 0.626, 7.995], [6.891, 7.855, 14.402], [9.178, 4.982, 10.233], [9.169, 3.607, 6.24], [5.308, 5.463, 5.281], [0.389, 7.159, 13.617], [7.21, 9.118, 12.302], [6.018, 8.26, 13.086], [3.059, 7.271, 11.568], [7.286, 8.563, 7.873], [1.901, 3.538, 7.522], [7.758, 1.254, 14.612], [8.435, 0.336, 10.574], [2.042, 4.349, 8.912], [9.624, 10.466, 9.474], [2.754, 9.581, 9.659], [4.008, 9.13, 7.362], [3.626, 4.681, 9.0], [6.119, 5.39, 7.714], [0.86, 5.498, 8.782], [3.213, 1.158, 11.044], [5.331, 2.987, 13.016], [3.455, 10.267, 8.357], [6.895, 4.691, 11.384], [2.019, 0.021, 10.768], [6.698, 5.622, 6.162], [3.082, 10.198, 5.2], [0.266, 2.271, 12.109], [2.336, 0.606, 7.533], [7.289, 0.147, 11.715], [7.866, 4.524, 5.815], [2.548, 3.128, 12.88], [9.377, 0.523, 6.368], [7.292, 7.122, 5.806], [1.704, 3.716, 5.919], [3.676, 7.601, 5.066], [1.979, 0.696, 5.938], [1.7, 10.009, 12.281], [5.646, 7.057, 12.129], [3.804, 6.419, 7.246], [4.608, 0.813, 8.88], [0.856, 5.594, 13.794], [5.292, 2.831, 10.43], [8.884, 2.026, 5.916], [8.414, 7.812, 8.783], [9.402, 3.874, 7.825], [4.685, 5.792, 8.437], [0.396, 0.261, 5.791], [1.698, 3.505, 10.259], [0.033, 4.681, 14.858], [2.661, 4.949, 5.356], [9.754, 5.168, 8.73], [0.123, 4.007, 5.558], [7.831, 5.326, 15.746], [5.515, 3.882, 11.662], [4.926, 6.753, 9.69], [7.716, 7.154, 10.128], [7.172, 8.71, 6.239], [8.042, 5.828, 11.062], [0.567, 0.39, 10.097], [8.358, 9.813, 5.87], [4.127, 9.036, 5.745], [3.829, 6.07, 5.663], [2.122, 2.226, 5.363], [4.407, 6.527, 11.221], [4.725, 1.335, 10.394], [5.762, 9.239, 5.573], [9.567, 8.856, 9.232], [9.651, 9.751, 13.3], [8.533, 9.448, 16.916], [8.562, 6.42, 12.466], [3.946, 9.604, 22.399], [0.445, 5.723, 23.879], [2.193, 1.768, 23.502], [2.351, 0.174, 16.36], [7.442, 4.36, 22.409], [2.237, 8.781, 19.906], [2.195, 7.02, 23.507], [9.184, 5.771, 21.927], [7.446, 8.168, 23.934], [9.182, 0.52, 21.916], [0.444, 8.166, 23.93], [3.487, 7.206, 19.557], [0.444, 4.357, 22.404], [8.907, 5.786, 19.023], [9.524, 8.058, 15.677], [7.446, 8.531, 20.155], [5.697, 8.49, 22.118], [5.098, 9.4, 17.974], [2.193, 5.77, 21.924], [0.786, 7.246, 20.126], [0.102, 0.406, 18.657], [7.442, 2.915, 23.932], [7.444, 9.606, 22.399], [9.191, 3.244, 22.115], [9.212, 7.462, 19.957], [9.193, 8.49, 22.115], [0.443, 9.605, 22.401], [7.439, 0.473, 23.873], [8.679, 0.427, 18.233], [6.595, 6.093, 17.072], [9.294, 3.406, 17.542], [9.19, 1.77, 23.501], [5.692, 3.244, 22.118], [2.46, 2.717, 19.433], [5.696, 5.772, 21.926], [6.008, 4.153, 17.637], [0.802, 4.911, 12.329], [0.769, 8.084, 16.762], [4.88, 6.628, 16.258], [3.946, 0.47, 23.872], [2.196, 3.241, 22.113], [0.444, 2.914, 23.925], [9.349, 3.836, 19.452], [5.691, 0.521, 21.914], [3.945, 8.165, 23.93], [0.183, 10.306, 16.555], [2.194, 8.491, 22.115], [0.456, 9.795, 20.29], [5.696, 7.019, 23.512], [4.013, 9.548, 20.352], [5.48, 8.29, 19.527], [5.692, 1.766, 23.502], [1.872, 9.336, 18.05], [3.662, 4.457, 20.315], [0.436, 0.473, 23.872], [5.599, 4.274, 19.594], [1.896, 1.142, 14.649], [2.073, 5.768, 19.579], [0.31, 2.173, 19.531], [1.62, 6.488, 17.532], [0.608, 4.484, 20.279], [7.441, 5.724, 23.889], [9.193, 7.021, 23.511], [3.941, 2.913, 23.932], [3.944, 4.357, 22.406], [2.191, 0.518, 21.919], [4.542, 2.474, 19.046], [3.944, 5.723, 23.881], [3.951, 3.302, 15.696], [7.474, 1.106, 13.021], [3.122, 5.296, 16.301], [5.342, 8.889, 15.896], [8.933, 3.755, 15.682], [4.671, 8.955, 13.667], [7.067, 2.474, 15.437], [2.359, 4.18, 18.177], [5.893, 6.27, 19.051], [7.45, 3.839, 20.239], [3.789, 2.249, 14.062], [9.784, 8.418, 18.25], [2.174, 1.345, 17.985], [0.285, 0.842, 13.443], [2.357, 5.896, 14.386], [5.367, 2.13, 17.03], [4.31, 4.959, 11.617], [7.384, 10.4, 15.463], [8.932, 7.946, 13.691], [7.135, 8.054, 17.198], [2.352, 8.765, 15.575], [2.48, 8.157, 13.347], [4.283, 0.62, 15.715]]}, "structure_after_r2SCAN": {"cell_angstrom": [10.5, 10.5, 29.0], "elements": "O O Si O O O O Si O O O Si O O O Si O Si Si O O O O O O O Si O Si Si O O O Si O O Si O Si O Si O O O O Si O O Si O Si O O O O Si O O Si O O Si Si O O Si Si O Si Si O O O Hf O Hf O Hf Hf Hf Hf Hf O O O O O Hf O O O O O O O Hf O Hf O Hf O Hf O O Hf O Hf O Hf O O O Hf O O O O Hf O O O O O Hf O Hf Hf O O O Hf O Hf O O O O Hf O Hf O O O O O Gd Gd Zr O O O O O Zr O O Zr O Gd O O Zr O O Gd O", "tags": "0111011001111001111101001101100101010000011001100000110001111011000011011112221212222212111212112221222111221211112221221212112112111111222221211111111111111111111111", "positions_angstrom": [[8.967, 6.445, 8.109], [9.43, 1.987, 14.649], [1.44, 3.59, 11.845], [5.824, 0.525, 11.172], [9.405, 0.626, 7.995], [7.04, 8.046, 14.356], [9.23, 5.013, 10.253], [9.169, 3.607, 6.24], [5.308, 5.463, 5.281], [0.506, 7.288, 13.641], [7.308, 9.258, 12.222], [6.15, 8.403, 13.032], [3.162, 7.399, 11.558], [7.286, 8.563, 7.873], [1.901, 3.538, 7.522], [7.852, 1.517, 14.566], [8.463, 0.478, 10.54], [2.046, 4.363, 8.904], [9.63, 10.503, 9.475], [2.75, 9.626, 9.677], [4.008, 9.13, 7.362], [3.629, 4.696, 9.002], [6.119, 5.39, 7.714], [0.86, 5.498, 8.782], [3.222, 1.263, 10.993], [5.453, 3.093, 12.993], [3.455, 10.267, 8.357], [6.974, 4.757, 11.398], [2.03, 0.122, 10.748], [6.698, 5.622, 6.162], [3.082, 10.198, 5.2], [0.364, 2.404, 12.157], [2.336, 0.606, 7.533], [7.337, 0.302, 11.692], [7.866, 4.524, 5.815], [2.692, 3.298, 12.836], [9.377, 0.523, 6.368], [7.292, 7.122, 5.806], [1.704, 3.716, 5.919], [3.676, 7.601, 5.066], [1.979, 0.696, 5.938], [1.734, 10.151, 12.275], [5.741, 7.172, 12.118], [3.804, 6.419, 7.246], [4.608, 0.813, 8.88], [1.035, 5.741, 13.775], [5.309, 2.923, 10.395], [8.884, 2.026, 5.916], [8.414, 7.812, 8.783], [9.402, 3.874, 7.825], [4.685, 5.792, 8.437], [0.396, 0.261, 5.791], [1.722, 3.539, 10.255], [0.258, 4.815, 14.86], [2.661, 4.949, 5.356], [9.754, 5.168, 8.73], [0.123, 4.007, 5.558], [8.102, 5.666, 15.705], [5.582, 3.966, 11.628], [4.956, 6.796, 9.654], [7.728, 7.167, 10.128], [7.172, 8.71, 6.239], [8.12, 5.891, 11.092], [0.57, 0.447, 10.084], [8.358, 9.813, 5.87], [4.127, 9.036, 5.745], [3.829, 6.07, 5.663], [2.122, 2.226, 5.363], [4.496, 6.635, 11.209], [4.739, 1.421, 10.364], [5.762, 9.239, 5.573], [9.538, 8.884, 9.266], [9.723, 9.903, 13.3], [8.748, 9.828, 16.897], [8.666, 6.529, 12.468], [4.254, 10.314, 22.299], [0.752, 6.433, 23.779], [2.501, 2.478, 23.403], [2.512, 0.51, 16.344], [7.749, 5.07, 22.309], [2.528, 9.285, 19.843], [2.502, 7.73, 23.407], [9.492, 6.48, 21.828], [7.754, 8.878, 23.834], [9.49, 1.229, 21.816], [0.752, 8.876, 23.83], [3.768, 7.728, 19.443], [0.751, 5.067, 22.305], [9.25, 6.265, 18.954], [9.747, 8.428, 15.68], [7.729, 8.927, 20.063], [6.004, 9.2, 22.018], [5.483, 9.882, 17.956], [2.501, 6.479, 21.824], [1.088, 7.78, 20.043], [0.315, 0.906, 18.578], [7.749, 3.625, 23.832], [7.751, 10.316, 22.3], [9.498, 3.954, 22.016], [9.5, 7.911, 19.944], [9.501, 9.2, 22.015], [0.75, 10.315, 22.301], [7.746, 1.183, 23.774], [8.892, 0.848, 18.173], [6.853, 6.451, 17.026], [9.463, 3.782, 17.534], [9.497, 2.479, 23.402], [6.0, 3.953, 22.018], [2.699, 3.152, 19.416], [6.003, 6.482, 21.826], [6.234, 4.502, 17.592], [0.937, 5.058, 12.309], [0.961, 8.442, 16.774], [5.144, 6.969, 16.207], [4.253, 1.18, 23.772], [2.503, 3.95, 22.013], [0.752, 3.623, 23.825], [9.63, 4.328, 19.409], [5.999, 1.23, 21.814], [4.252, 8.874, 23.83], [0.375, 10.718, 16.505], [2.502, 9.2, 22.015], [0.806, 10.394, 20.216], [6.003, 7.729, 23.412], [4.303, 10.072, 20.265], [5.756, 8.732, 19.501], [5.999, 2.476, 23.402], [2.089, 9.738, 17.981], [3.964, 5.051, 20.231], [0.743, 1.182, 23.772], [5.866, 4.701, 19.534], [2.048, 1.38, 14.599], [2.363, 6.27, 19.478], [0.554, 2.676, 19.458], [1.86, 6.87, 17.486], [0.895, 5.031, 20.211], [7.748, 6.433, 23.79], [9.5, 7.73, 23.411], [4.248, 3.622, 23.832], [4.252, 5.066, 22.306], [2.499, 1.227, 21.82], [4.744, 2.907, 19.098], [4.251, 6.432, 23.781], [4.105, 3.554, 15.71], [7.546, 1.269, 12.992], [3.404, 5.626, 16.272], [5.552, 9.225, 15.849], [9.088, 4.014, 15.656], [4.824, 9.144, 13.602], [7.206, 2.766, 15.399], [2.616, 4.593, 18.159], [6.158, 6.681, 18.975], [7.748, 4.419, 20.179], [3.916, 2.465, 14.088], [10.04, 8.909, 18.242], [2.41, 1.749, 17.963], [0.386, 0.986, 13.486], [2.544, 6.089, 14.322], [5.541, 2.386, 17.074], [4.402, 5.069, 11.604], [7.495, 10.69, 15.467], [9.078, 8.076, 13.71], [7.397, 8.382, 17.116], [2.503, 9.1, 15.564], [2.616, 8.361, 13.339], [4.427, 0.903, 15.668]]}, "run_times": ["melt and quench of 2 cells with the learned potential PET-MAD, 64 runs (166 atoms): 2,068 to 4,930 s each on 4 vCPUs (AMD EPYC, Intel Xeon).", "r²SCAN relaxation in VASP, 128 runs (166 atoms): 1,004 to 11,550 s each on 16 vCPUs (AMD EPYC, Intel Xeon).", "HSE06 single point in VASP, 4 runs (166 atoms): 1,607 to 2,056 s each on 16 vCPUs (AMD EPYC, Intel Xeon)."]}